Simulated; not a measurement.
{"formula": "Tl2MgMnF6", "space_group": "Fm-3m", "property": "relaxed structure and formation energy", "method": {"name": "r²SCAN+U (U = 1.7 eV on Mn)", "program": "our DFT code", "known_error": "On oxides and halides with a U in our tests, it missed measured formation enthalpies by 0.03 eV per atom and volumes by 1% on average. Its competing phases and elements may have used any of our builds. Put on one zero, their energies agreed within 0.13 meV per atom in nine of ten, but about one magnetic run in fifty ended in another state."}, "notes": ["A learned potential took the relaxation's first steps, and DFT finished it. No distortion of lower symmetry was looked for, except any that an order of spins or orbitals brings, so the crystal may be unstable against one.", "The values with spin–orbit coupling rest on a further run, with no atom moved and the spins started along c. All the others leave it out. In our tests on six compounds, our DFT code and VASP differed by 0.01 eV per atom on average in the coupling's effect on the formation energy.", "The hull is built from a list of measured and predicted phases of these elements, in the same method. Most of those were relaxed by a learned potential and then loosely by DFT, which in a few left the potential's cell as it was.", "The energies of the metals with a U, and of O₂, F₂ and Cl₂, each have a shift that is fitted to measured formation enthalpies.", "In our tests on fluorides of Cr and Co, the method favoured the metal's higher valence by about 0.2 eV per metal atom, which bears on the energy above the hull.", "The formation energy is relative to hcp Tl, hcp Mg, Mn's fitted energy and F₂'s fitted energy.", "Our list of phases has no other structure of this formula, so none was compared.", "Its gap is called direct or indirect in the zone of the magnetic cell, which is twice as large as the crystal's primitive cell and folds its bands.", "In our tests on five chlorides and bromides, the gap in r²SCAN with a U was up to 1.5 eV too narrow. We have tested no fluoride, whose gap may be several eV too narrow.", "With spin–orbit coupling a gap in r²SCAN+U is usually too narrow, so it needn't be nearer the real one than the gap without.", "r²SCAN+U can choose the wrong magnetic order, or give one to a crystal that really has none."], "caution": "Some of these results are doubtful; see the notes after them.", "structure": {"cell": {"a": 8.316}, "sites": [["Tl", "8c", 0.25, 0.25, 0.25], ["Mg", "4a", 0, 0, 0], ["Mn", "4b", 0.5, 0.5, 0.5], ["F", "24e", 0.2423, 0, 0]], "relaxed_in": "r²SCAN+U (U = 1.7 eV on Mn)", "before_relaxation": {"source": "a calculated one from the Alexandria database", "space_group": "Fm-3m", "cell": {"a": 8.446}, "sites": [["Tl", "8c", 0.25, 0.25, 0.25], ["Mg", "4a", 0, 0, 0], ["Mn", "4b", 0.5, 0.5, 0.5], ["F", "24e", 0.2428, 0, 0]]}}, "values": {"formation_energy_eV_per_atom": -2.835, "energy_above_hull_meV_per_atom": 0, "band_gap_eV": 3.82, "gap_is_direct": false, "least_direct_gap_eV": 3.9, "density_g_per_cm3": 6.95, "volume_Å3_per_atom": 14.38, "magnetic_order": "antiferromagnetic", "kind_of_order_is_decided_in_this_method": false, "net_moment_μB_per_formula_unit": 0.0, "formation_energy_with_spin_orbit_eV_per_atom": -2.795, "band_gap_with_spin_orbit_eV": 3.61, "dimensions_of_bonding": 3, "is_polar": false, "nearest_neighbours_Å": {"Mg–F": 2.01, "Mn–F": 2.14, "Tl–F": 2.94}, "neighbours": {"Tl": "12 F at 2.94 Å [TlF₁₂ cuboctahedron]", "Mg": "6 F at 2.01 Å [MgF₆ octahedron]", "Mn": "6 F at 2.14 Å [MnF₆ octahedron]", "F": "1 Mg at 2.01 Å, 1 Mn at 2.14 Å and 4 Tl at 2.94 Å"}, "shortest_distances_of_other_pairs_Å": {"Tl–Mg": 3.6, "Tl–Mn": 3.6}, "lowest_mixture_of_other_formulas": [{"formula": "Tl3Mg2MnF9", "space_group": "P-3m1", "share_of_atoms": 0.75, "formation_energy_eV_per_atom": -2.917, "structure_is_from": "Alexandria"}, {"formula": "TlMnF3", "space_group": "Pm-3m", "share_of_atoms": 0.25, "formation_energy_eV_per_atom": -2.581, "structure_is_from": "the Materials Project"}], "energy_above_that_mixture_meV_per_atom": -2}, "notes_on_the_results": {"notes": ["The lowest orders that were compared lie within 1 meV per magnetic atom of each other, so in this method the crystal would order only below about 10 K, if at all, unless other pairs of spins couple more strongly.", "Through its 12 F, Tl shares faces with 6 Tl, 4 Mg and 4 Mn, and corners with 12 Tl. Through its 6 F, Mg shares faces with 8 Tl, and corners with 6 Mn. Through its 6 F, Mn shares faces with 8 Tl, and corners with 6 Mg.", "The relaxed crystal is itself among the listed phases, one from Alexandria.", "The magnetic order is undecided, since the lowest states are too close to rank with confidence.", "The gap depends on the order: in r²SCAN+U and on the same k-points, another state, with a net moment of 5.0 μB per formula unit, has a gap that is 0.07 eV wider.", "Occupations of the d shells' natural orbitals, out of 1 for each spin, with U = 1.7 eV on Mn: Mn, majority 1.00 × 3, 0.99 × 2 and minority 0.07 × 2, 0.02 × 3."]}, "run_times": {"relaxation_and_ground_state": ["The learned potential PET-OMat, first guess at the structure, which DFT may not use (10 atoms): 10 s on 4 vCPUs (Intel Xeon).", "Our DFT code, r²SCAN+U single point, 4 runs (spin-polarised): from 5 s (10 atoms, 4×4×4 k-mesh) to 12 s (20 atoms, 32 k-points, light settings) on 4 vCPUs, summing to 34 s.", "Our DFT code, r²SCAN+U relaxation (10 atoms, 4×4×4 k-mesh, spin-polarised, 6 steps): 10 s on 4 vCPUs (AMD EPYC).", "Our DFT code, r²SCAN+U relaxation, 3 runs (spin-polarised, 2 steps): from 7 s (10 atoms, 432 k-points) to 13 s (20 atoms, 216 k-points) on 16 vCPUs (Intel Xeon), summing to 29 s.", "Our DFT code, r²SCAN+U single point with band energies, 2 runs (20 atoms, 216 k-points, spin-polarised): 27 s (bands at 65 k-points) and 33 s (bands at 37 k-points) on 16 vCPUs (Intel Xeon).", "Our DFT code, r²SCAN+U single point with band energies (20 atoms, 36 k-points, bands at 11 k-points, spin-polarised): 28 s on 4 vCPUs (Intel Xeon).", "Our DFT code, r²SCAN+U+SOC single point with band energies, 2 runs (20 atoms, 36 k-points): 11 s (with a search for the band edges over many further k-points) and 25 s (bands at 11 k-points) on 16 vCPUs.", "Together these used 39 vCPU-minutes."]}}